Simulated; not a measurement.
{"series": "Permittivity and gap: rock-salt MgO with n times 1 Be for Mg, with its cations in a quasi-random order, as a (001) film clamped to the lattice of NbN", "what_changes": "the share", "about": "These values are gathered from the members' own records, and the series may have further members that aren't given here. A pair of members is compared in the methods that have both. The methods disagree on it if two put it in opposite orders, each by more than any stated margin, and it's otherwise too close to tell if one is within that margin. Signs are counted likewise. A percentage is null where the mean size is within the margin. Agreement between methods doesn't show that they're right.", "quantities": [{"quantity": "1000 over the static permittivity normal to the film", "methods_and_checks": [{"for": ["n = 0"], "about": "DFT in VASP at 0 K, in small ordered cells, from structures that the learned potential PET-MAD proposed. Each functional has its own relaxations. Of the checks against measurements that bear on such cells, r²SCAN+rVV10 passed 2 and missed 1, as the members' records say. Measured films of about Mg₁₃Be₃O₁₆ have a permittivity of 18 (Lee and others), nearly twice MgO's, which this method misses: r²SCAN+rVV10 gives about 9.6, against MgO's 9.5."}, {"for": ["n = 1 in 16 formula units, Mg₁₅BeO₁₆", "n = 2 in 16 formula units, Mg₁₄Be₂O₁₆", "n = 4 in 16 formula units, Mg₁₂Be₄O₁₆"], "about": "DFT in VASP at 0 K, in small ordered cells, from structures that the learned potential PET-MAD proposed. Each functional has its own relaxations. Of the checks against measurements that bear on such cells, r²SCAN+rVV10 passed 2 and missed 2, as the members' records say. It missed the check of changes with doping and alloying. A doped cell is one arrangement in one shape of cell, either of which can decide the sign of a change. Measured films of about Mg₁₃Be₃O₁₆ have a permittivity of 18 (Lee and others), nearly twice MgO's, which this method misses: r²SCAN+rVV10 gives about 9.6, against MgO's 9.5."}], "members": [{"member": "n = 0", "r²SCAN+rVV10": 148.1, "PBEsol": 133.4, "LDA": 145.7}, {"member": "n = 1 in 16 formula units, Mg₁₅BeO₁₆", "note": "By formal charges, its ions' shifts give a polarisation in µC/cm² of 14.6 in r²SCAN+rVV10, 13.8 in PBEsol and 13.9 in the LDA.", "r²SCAN+rVV10": 137.8, "PBEsol": 124.0, "LDA": 128.1}, {"member": "n = 2 in 16 formula units, Mg₁₄Be₂O₁₆", "note": "By formal charges, its ions' shifts give a polarisation in µC/cm² of 22 in r²SCAN+rVV10, 21.2 in PBEsol and 21.4 in the LDA.", "r²SCAN+rVV10": 137.3, "PBEsol": 125.4, "LDA": 130.2}, {"member": "n = 4 in 16 formula units, Mg₁₂Be₄O₁₆", "note": "As the cell repeats, its added Be atoms form endless rows of sites under 4 Å apart. By formal charges, its ions' shifts give a polarisation in µC/cm² of 5.9 in r²SCAN+rVV10, 4.5 in PBEsol and 4.8 in the LDA. Since the film keeps the shear of its dopants' order, lengths in its plane differ by up to 1.5% in r²SCAN+rVV10 from those of an unsheared film on that electrode, whose permittivity could differ by tens of percent. Its own record lists a doubt.", "r²SCAN+rVV10": 126.8, "PBEsol": 119.2, "LDA": 127.1}], "agreement": {"margin": 1.0, "all methods": {"on_each_member's_sign": {"agree": 4, "disagree": 0}, "on_each_pair's_order": {"agree": 4, "disagree": 0, "too_close_to_tell": 2}}, "PBEsol against r²SCAN+rVV10": {"on_each_member's_sign": {"agree": 4, "disagree": 0}, "on_each_pair's_order": {"agree": 5, "disagree": 0, "too_close_to_tell": 1}, "mean_difference": -12.0, "mean_absolute_difference_as_percent_of_the_mean_size": 8.7, "mean_absolute_difference_in_changes_between_members_as_percent_of_their_mean_size": 36.0}, "LDA against r²SCAN+rVV10": {"on_each_member's_sign": {"agree": 4, "disagree": 0}, "on_each_pair's_order": {"agree": 4, "disagree": 0, "too_close_to_tell": 2}, "mean_difference": -4.73, "mean_absolute_difference_as_percent_of_the_mean_size": 3.5, "mean_absolute_difference_in_changes_between_members_as_percent_of_their_mean_size": 53.9}}}, {"quantity": "1000 over the mean static permittivity", "methods_and_checks": [{"for": ["n = 0"], "about": "DFT in VASP at 0 K, in small ordered cells, from structures that the learned potential PET-MAD proposed. Each functional has its own relaxations. Of the checks against measurements that bear on such cells, r²SCAN+rVV10 passed 2 and missed 1, as the members' records say. Measured films of about Mg₁₃Be₃O₁₆ have a permittivity of 18 (Lee and others), nearly twice MgO's, which this method misses: r²SCAN+rVV10 gives about 9.6, against MgO's 9.5."}, {"for": ["n = 1 in 16 formula units, Mg₁₅BeO₁₆", "n = 2 in 16 formula units, Mg₁₄Be₂O₁₆", "n = 4 in 16 formula units, Mg₁₂Be₄O₁₆"], "about": "DFT in VASP at 0 K, in small ordered cells, from structures that the learned potential PET-MAD proposed. Each functional has its own relaxations. Of the checks against measurements that bear on such cells, r²SCAN+rVV10 passed 2 and missed 2, as the members' records say. It missed the check of changes with doping and alloying. A doped cell is one arrangement in one shape of cell, either of which can decide the sign of a change. Measured films of about Mg₁₃Be₃O₁₆ have a permittivity of 18 (Lee and others), nearly twice MgO's, which this method misses: r²SCAN+rVV10 gives about 9.6, against MgO's 9.5."}], "members": [{"member": "n = 0", "r²SCAN+rVV10": 62.6, "PBEsol": 68.3, "LDA": 67.4}, {"member": "n = 1 in 16 formula units, Mg₁₅BeO₁₆", "note": "By formal charges, its ions' shifts give a polarisation in µC/cm² of 14.6 in r²SCAN+rVV10, 13.8 in PBEsol and 13.9 in the LDA.", "r²SCAN+rVV10": 62.9, "PBEsol": 68.0, "LDA": 66.4}, {"member": "n = 2 in 16 formula units, Mg₁₄Be₂O₁₆", "note": "By formal charges, its ions' shifts give a polarisation in µC/cm² of 22 in r²SCAN+rVV10, 21.2 in PBEsol and 21.4 in the LDA.", "r²SCAN+rVV10": 67.1, "PBEsol": 70.9, "LDA": 70.1}, {"member": "n = 4 in 16 formula units, Mg₁₂Be₄O₁₆", "note": "As the cell repeats, its added Be atoms form endless rows of sites under 4 Å apart. By formal charges, its ions' shifts give a polarisation in µC/cm² of 5.9 in r²SCAN+rVV10, 4.5 in PBEsol and 4.8 in the LDA. Since the film keeps the shear of its dopants' order, lengths in its plane differ by up to 1.5% in r²SCAN+rVV10 from those of an unsheared film on that electrode, whose permittivity could differ by tens of percent. Its own record lists a doubt.", "r²SCAN+rVV10": 79.7, "PBEsol": 81.2, "LDA": 82.5}], "agreement": {"margin": 0.7, "all methods": {"on_each_member's_sign": {"agree": 4, "disagree": 0}, "on_each_pair's_order": {"agree": 5, "disagree": 0, "too_close_to_tell": 1}}, "PBEsol against r²SCAN+rVV10": {"on_each_member's_sign": {"agree": 4, "disagree": 0}, "on_each_pair's_order": {"agree": 5, "disagree": 0, "too_close_to_tell": 1}, "mean_difference": 4.03, "mean_absolute_difference_as_percent_of_the_mean_size": 5.9, "mean_absolute_difference_in_changes_between_members_as_percent_of_their_mean_size": 25.0}, "LDA against r²SCAN+rVV10": {"on_each_member's_sign": {"agree": 4, "disagree": 0}, "on_each_pair's_order": {"agree": 5, "disagree": 0, "too_close_to_tell": 1}, "mean_difference": 3.53, "mean_absolute_difference_as_percent_of_the_mean_size": 5.2, "mean_absolute_difference_in_changes_between_members_as_percent_of_their_mean_size": 11.7}}}, {"quantity": "the permittivity between fields of ±1 MV/cm normal to the film", "methods_and_checks": [{"for": ["n = 0"], "about": "DFT in VASP at 0 K, in small ordered cells, from structures that the learned potential PET-MAD proposed. Each functional has its own relaxations. For such cells it has no check against measurements."}, {"for": ["n = 1 in 16 formula units, Mg₁₅BeO₁₆", "n = 2 in 16 formula units, Mg₁₄Be₂O₁₆", "n = 4 in 16 formula units, Mg₁₂Be₄O₁₆"], "about": "DFT in VASP at 0 K, in small ordered cells, from structures that the learned potential PET-MAD proposed. Each functional has its own relaxations. For such cells it has no check against measurements. A doped cell is one arrangement in one shape of cell, either of which can decide the sign of a change."}], "members": [{"member": "n = 0", "r²SCAN+rVV10": 6.74, "PBEsol": 7.5, "LDA": 6.85}, {"member": "n = 1 in 16 formula units, Mg₁₅BeO₁₆", "r²SCAN+rVV10": 7.26, "PBEsol": 8.07, "LDA": 7.82}, {"member": "n = 2 in 16 formula units, Mg₁₄Be₂O₁₆", "r²SCAN+rVV10": 7.29, "PBEsol": 7.98, "LDA": 7.69}, {"member": "n = 4 in 16 formula units, Mg₁₂Be₄O₁₆", "note": "As the cell repeats, its added Be atoms form endless rows of sites under 4 Å apart. Since the film keeps the shear of its dopants' order, lengths in its plane differ by up to 1.5% in r²SCAN+rVV10 from those of an unsheared film on that electrode, whose permittivity could differ by tens of percent. Its own record lists a doubt.", "r²SCAN+rVV10": 7.9, "PBEsol": 8.41, "LDA": 7.88}], "agreement": {"margin": 0.2, "all methods": {"on_each_member's_sign": {"agree": 4, "disagree": 0}, "on_each_pair's_order": {"agree": 3, "disagree": 0, "too_close_to_tell": 3}}, "PBEsol against r²SCAN+rVV10": {"on_each_member's_sign": {"agree": 4, "disagree": 0}, "on_each_pair's_order": {"agree": 5, "disagree": 0, "too_close_to_tell": 1}, "mean_difference": 0.693, "mean_absolute_difference_as_percent_of_the_mean_size": 9.5, "mean_absolute_difference_in_changes_between_members_as_percent_of_their_mean_size": 27.6}, "LDA against r²SCAN+rVV10": {"on_each_member's_sign": {"agree": 4, "disagree": 0}, "on_each_pair's_order": {"agree": 3, "disagree": 0, "too_close_to_tell": 3}, "mean_difference": 0.262, "mean_absolute_difference_as_percent_of_the_mean_size": 3.7, "mean_absolute_difference_in_changes_between_members_as_percent_of_their_mean_size": 57.8}}}, {"quantity": "the gap, in eV", "methods_and_checks": [{"for": ["n = 0"], "about": "DFT in VASP at 0 K, in small ordered cells, from structures that the learned potential PET-MAD proposed. Each functional has its own relaxations, but for the hybrids and any G₀W₀, which are on the r²SCAN+rVV10 structures. Of the checks against measurements that bear on such cells, HSE06 passed 1 and missed none, as the members' records say."}, {"for": ["n = 1 in 16 formula units, Mg₁₅BeO₁₆", "n = 2 in 16 formula units, Mg₁₄Be₂O₁₆", "n = 4 in 16 formula units, Mg₁₂Be₄O₁₆"], "about": "DFT in VASP at 0 K, in small ordered cells, from structures that the learned potential PET-MAD proposed. Each functional has its own relaxations, but for the hybrids and any G₀W₀, which are on the r²SCAN+rVV10 structures. Of the checks against measurements that bear on such cells, HSE06 passed 1 and missed none, as the members' records say. A doped cell is one arrangement in one shape of cell, either of which can decide the sign of a change."}], "members": [{"member": "n = 0", "r²SCAN+rVV10": 4.91, "PBEsol": 4.05, "LDA": 4.3, "HSE06": 5.78, "dielectric-dependent hybrid": 7.1, "G₀W₀": 6.8}, {"member": "n = 1 in 16 formula units, Mg₁₅BeO₁₆", "r²SCAN+rVV10": 4.85, "PBEsol": 3.99, "LDA": 4.24, "HSE06": 5.74, "dielectric-dependent hybrid": 7.05}, {"member": "n = 2 in 16 formula units, Mg₁₄Be₂O₁₆", "r²SCAN+rVV10": 4.86, "PBEsol": 3.99, "LDA": 4.24, "HSE06": 5.78, "dielectric-dependent hybrid": 7.12}, {"member": "n = 4 in 16 formula units, Mg₁₂Be₄O₁₆", "note": "As the cell repeats, its added Be atoms form endless rows of sites under 4 Å apart. Since the film keeps the shear of its dopants' order, lengths in its plane differ by up to 1.5% in r²SCAN+rVV10 from those of an unsheared film on that electrode, whose permittivity could differ by tens of percent. Its own record lists a doubt.", "r²SCAN+rVV10": 4.75, "PBEsol": 3.89, "LDA": 4.13, "HSE06": 5.73, "dielectric-dependent hybrid": 7.15}], "agreement": {"margin": 0.02, "all methods": {"on_each_member's_sign": {"agree": 4, "disagree": 0}, "on_each_pair's_order": {"agree": 1, "disagree": 3, "too_close_to_tell": 2}}, "PBEsol against r²SCAN+rVV10": {"on_each_member's_sign": {"agree": 4, "disagree": 0}, "on_each_pair's_order": {"agree": 5, "disagree": 0, "too_close_to_tell": 1}, "mean_difference": -0.862, "mean_absolute_difference_as_percent_of_the_mean_size": 17.8, "mean_absolute_difference_in_changes_between_members_as_percent_of_their_mean_size": 6.1}, "LDA against r²SCAN+rVV10": {"on_each_member's_sign": {"agree": 4, "disagree": 0}, "on_each_pair's_order": {"agree": 5, "disagree": 0, "too_close_to_tell": 1}, "mean_difference": -0.615, "mean_absolute_difference_as_percent_of_the_mean_size": 12.7, "mean_absolute_difference_in_changes_between_members_as_percent_of_their_mean_size": 8.2}, "HSE06 against r²SCAN+rVV10": {"on_each_member's_sign": {"agree": 4, "disagree": 0}, "on_each_pair's_order": {"agree": 3, "disagree": 0, "too_close_to_tell": 3}, "mean_difference": 0.915, "mean_absolute_difference_as_percent_of_the_mean_size": 18.9, "mean_absolute_difference_in_changes_between_members_as_percent_of_their_mean_size": 73.5}, "dielectric-dependent hybrid against r²SCAN+rVV10": {"on_each_member's_sign": {"agree": 4, "disagree": 0}, "on_each_pair's_order": {"agree": 1, "disagree": 3, "too_close_to_tell": 2}, "mean_difference": 2.26, "mean_absolute_difference_as_percent_of_the_mean_size": 46.7, "mean_absolute_difference_in_changes_between_members_as_percent_of_their_mean_size": 140.8}}}]}